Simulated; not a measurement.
{"formula": "SrLaGaO4", "space_group": "I4mm", "property": "point defect", "of": {"defect": "Li on Sr's site"}, "method": {"name": "r²SCAN supercell at one k-point, searched from several starting structures in PBEsol, corrected for its size, and set against HSE06's band edges", "program": "VASP 6.6.1, with our DFT code for the band edges and the permittivity, and pydefect 0.10.1 for the correction", "known_error": "Twenty-four acceptors' levels were 0.26 eV from measured ones on average, and mostly too deep, and localised holes were up to 0.8 eV too deep; formation energies were 0.5 eV off for Schottky and Frenkel pairs, nearly all in halides, and a like calculation of neutral oxygen vacancies was 0.8 eV off."}, "notes": ["Charges from +1 to −1 were calculated, in a supercell of 63 atoms whose images lie 10.3 Å apart. There, at one mean-value k-point, away from Γ, VASP relaxed ten defect structures with PBEsol, and then, with r²SCAN, the best at each charge that the defect held. A relaxation stops, often at its first step in the second functional, once it is predicted to gain under 4 meV more in the first or 8 meV in the second, and that gain is counted. One that runs out of steps may have up to 50 meV left. The size correction (after Kumagai and Oba) uses a static permittivity of 21 to 29 by axis.", "This Li has no valence electron left to give once the defect's charge is −1, so at +1 the further holes are on the host's atoms. Only the nearest neighbours are listed, so longer bonds may be left out. HSE06 often makes so wide a gap too narrow, by a few tenths of an eV or, in the widest, by over 2 eV, so levels may lie further from one edge or both than is given, and one just inside the true gap may be missed. The edges' error also passes into the formation energies of charged states, and of those with a shallow or localised carrier.", "The remaining notes are on the crystal's structure and ground state.", "The gap in r²SCAN is typically 20 to 30% too narrow, by our tests."], "caution": "Some of these results are doubtful; see the notes after them.", "values": {"host_band_gap_eV": 4.79, "stable_charges": [1, 0, -1], "transition_levels": [{"charges": "+1/0", "above_valence_band_eV": null, "below_conduction_band_eV": null}, {"charges": "0/-1", "above_valence_band_eV": 1.1, "below_conduction_band_eV": 3.69, "kind": "hole localised at the defect"}], "formation_energy_with_fermi_level_at_valence_band_top_eV": {"+1": 2.13, "0": 2.39, "-1": 3.48}, "formation_energy_with_fermi_level_in_mid_gap_eV": 1.09, "growth_for_these_energies": {"favours_the_defect": "most", "chemical_potentials_from_elements_at_0_K_eV": {"Li": -2.54, "Sr": -4.85}, "in_equilibrium_with": ["O₂ gas at 1000 K and 1 bar", "solid La₃GaO₆ from the Materials Project", "solid SrO from the Materials Project", "solid LiGaO₂ from the Materials Project"]}, "unpaired_electrons": {"+1": 0, "0": 1, "-1": 0}, "capture_of_a_carrier": {"charge_before": 0, "captures": "electron", "zero_phonon_line_eV": 3.69, "relaxation_energy_eV": 1.16, "mean_phonon_energy_meV": 42, "huang_rhys_factor": 27.5, "classical_barrier_to_nonradiative_capture_eV": 1.38, "emission_peak_if_radiative_eV": 2.53, "emission_width_at_300_K_eV": 0.63}}, "structure": {"cell": {"a": 3.849, "c": 12.575}, "sites": [["Sr", "2a", 0, 0, 0], ["La", "2a", 0, 0, 0.2836], ["Ga", "2a", 0, 0, 0.6353], ["O", "2a", 0, 0, 0.4739], ["O", "2a", 0, 0, 0.8068], ["O", "4b", 0, 0.5, 0.147]], "relaxed_in": "r²SCAN", "starting_structure": "a calculated one from the Materials Project"}, "ground_state": {"method": "r²SCAN", "program": "our DFT code", "energy_above_hull_meV_per_atom": 0, "magnetic_order": "none"}, "notes_on_the_results": {"notes": ["Aligned by the mean electrostatic potential, HSE06's valence-band top lies 0.75 eV below r²SCAN's, and its conduction-band bottom 0.28 eV above r²SCAN's, whose gap is 3.76 eV with the supercell's settings. Unless it is said below, a deep level stays put while those edges move, so its depth changes by that edge's shift.", "The level (+1/0) isn't settled, since if the localised hole comes out too deep, it comes out too near the valence band. The crossing (+1/−1) doesn't depend on that, and lies 0.68 eV above the valence-band top. At the level (0/−1) the hole is localised on a single O (one with 1 Ga, 4 La and 1 Li neighbours). Its energy is taken from the orbital that it empties, in the distorted cell with that orbital filled, since r²SCAN would spread it out, and moves with the valence-band top from r²SCAN to HSE06.", "At a charge of −1, it has 4 O at 2.07 to 2.41 Å, where Sr had 9 O at 2.43 to 2.74 Å (of which 5 O are now 3.04 to 3.44 Å away), and lies 0.8 Å off the site. At a charge of +1, it has 4 O at 2.06 to 2.38 Å, where Sr had 9 O at 2.43 to 2.74 Å (of which 5 O are now 3.01 to 3.30 Å away), and lies 0.6 Å off the site, and one O atom has moved 0.8 Å off its site, and two O have formed a bond of 1.53 Å. At a charge of 0 the defect has the localised hole. 78% of its orbital is on one O. The O's bond to Li, of 2.07 Å, lengthens by 0.04 Å, its bond to Ga, of 2.26 Å, lengthens by 0.44 Å, and its 4 bonds to La, of 2.66 to 2.82 Å, lengthen by between 0.06 and 0.15 Å. The O moves 0.26 Å relative to those neighbours.", "At a charge of 0 the defect can capture an electron from the conduction-band bottom, which frees 3.69 eV. The atoms then move, by 3.2 amu^½ Å in mass-weighted distance, and give 1.16 eV to phonons, so the emission peaks at 2.53 eV. Of that relaxation, 0.42 eV is the correction for the cell's size, mostly for the ions' polarisation beyond it. The motion and its forces are only those within the cell. By the forces that set off that motion, the phonons' mean energy is 42 meV, and so the Huang–Rhys factor is 28. That makes the band 0.52 eV wide at half its height in the cold, and 0.63 eV at 300 K. The two states' parabolas cross 1.4 eV up, which is the classical barrier to capture without light. Any error in HSE06's gap passes into these energies. Stiff modes rule the phonons' mean energy, so the Huang–Rhys factor is a lower bound. In our tests in GaN, this method's emission peaks were 0.15 to 0.9 eV too low.", "Much of the conduction-band bottom lies on La, whose 4f levels r²SCAN misplaces, so the defect's levels are less sure than usual.", "By this method a hole also traps itself in the perfect crystal, by 0.59 eV, so no more than the rest of its depth binds it to the defect.", "These numbers aren't settled, and are only for information. Counted from the valence-band top, the runs put the level (+1/0) at 0.25 eV.", "O₂ is taken as no richer than at 1000 K and 1 bar, and all else is at 0 K. With the Fermi level less than 1.30 eV below the conduction-band bottom its energy is below zero, so it would form until it had pushed the Fermi level back."]}, "run_times": {"this_property": ["Our DFT code, r²SCAN single point (7 atoms, 100 k-points): 5 s on 4 vCPUs (Intel Xeon).", "Our DFT code, HSE06 single point with band energies (7 atoms, 75 k-points, bands at 4 k-points): 23 s on 16 vCPUs (Intel Xeon).", "Our DFT code, r²SCAN single point with band energies (7 atoms, 243 k-points, bands at 4 k-points): 5 s on 4 vCPUs (Intel Xeon).", "Our DFT code, r²SCAN DFPT Γ-point phonons, permittivity and Born charges with their ground state (7 atoms, 100 k-points, further k-points of its own for the field's response): 29 s on 4 vCPUs (AMD EPYC).", "pydefect, finite-size charge corrections, 22 runs: 2 to 5 s each on 4 vCPUs, summing to 57 s.", "Its runs, timed or not, include those on the perfect crystal, and any on an element, but not those behind its hull of competing phases."]}}